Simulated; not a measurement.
{"formula": "BaPtAuBi2", "space_group": "P2_1/m", "property": "Mössbauer parameters", "of": {"nucleus": "197Au"}, "method": {"name": "r²SCAN+rVV10", "program": "dft", "known_error": "Those of linear gold(I) were 11 to 38% too small, and those of square-planar gold(III) up to 1.9 mm/s off, most of all where the measured one is near zero."}, "notes": ["Spin–orbit coupling is left out, which can move the gradients at and beside Pt, Au and Bi. In our tests it moved some heavy elements' by next to nothing, and Bi's in Bi₂Se₃ by over half."], "structure": {"cell": {"a": 4.98, "b": 4.926, "c": 11.019, "beta": 91.3}, "sites": [["Ba", "2e", 0.2361, 0.25, 0.2463], ["Pt", "2e", 0.2526, 0.25, 0.6183], ["Au", "2e", 0.8022, 0.25, 1.0006], ["Bi", "2e", 0.2933, 0.25, 0.865], ["Bi", "2e", 0.748, 0.25, 0.501]], "relaxed_in": "r²SCAN+rVV10", "starting_structure": "a calculated one from the Open Quantum Materials Database"}, "values": {"sites": {"Au": {"isomer_shift_mm_per_s": null, "quadrupole_splitting_mm_per_s": -0.34, "Vzz_1e21_V_per_m2": -3.06, "asymmetry": 0.58, "Vzz_axis": "at 27° to its shortest bond (to Bi)"}}}, "ground_state": {"method": "r²SCAN+rVV10", "program": "dft", "energy_above_hull_meV_per_atom": 0, "magnetic_order": "none"}, "notes_on_the_results": {"notes": ["The parameters are for atoms at rest. Velocities are for the γ ray of 77.3 keV. The splitting has the sign of eQVzz, for the ground level's tabulated quadrupole moment Q of +547 mb (Stone, IAEA, INDC(NDS)-0833, 2021).", "At Au the isomer shift comes out as +2.21 mm/s.", "At Au, a coarser mesh of k-points changes the quadrupole splitting by 0.02 mm/s.", "By Löwdin's projections in the DFT code, Au's d orbitals hold 9.72 electrons, and dxy + dx²−y² − (dxz + dyz)/2 − dz² is +0.02, with z along the axis of Vzz. These counts move charge from anions to cations, so they compare only between sites with like neighbours, and to about 0.03 electron. A positive imbalance makes Vzz more positive, but uneven p orbitals, which aren't counted, often outweigh it.", "The isomer shift is against a source in Pt, from the density at the nucleus by a straight line that is fitted to the measured shifts of 12 sites. It misses those by nearly a fifth of their range, so the shift isn't given as a value."]}, "run_times": {"this_property": ["r²SCAN+rVV10 single point with electric field gradients (10 atoms, 1,440 k-points): 74 s on 16 vCPUs (Intel Xeon).", "r²SCAN+rVV10 single point with electric field gradients on a coarser k-mesh as a check (10 atoms, 648 k-points): 2.0 min on 4 vCPUs (Intel Xeon).", "r²SCAN+rVV10 single point (10 atoms, 360 k-points): 26 s on 16 vCPUs (AMD EPYC).", "Together these used 35 vCPU-minutes."]}}